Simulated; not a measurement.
{"formula": "MoO3", "space_group": "Pc", "property": "band gap under pressure", "method": {"name": "r²SCAN+rVV10, from cells of slightly less and more volume with the shape and atoms relaxed, at 0 K", "program": "dft", "known_error": "In our tests of r²SCAN on nine mostly stiff crystals without moments, the gap's dE/d ln V was on average 1.0 eV from the measured one and its dE/dP 7 meV per GPa, though a soft crystal's error per GPa can be many times that."}, "notes": ["Its molecules, chains or layers are only weakly bound to one another, so the modulus, and any slope per GPa, is rough.", "The remaining notes are on the crystal's structure and ground state.", "The gap in r²SCAN+rVV10 is typically 20 to 30% too narrow, by our tests."], "caution": "Some of these results are doubtful; see the notes after them.", "structure": {"cell": {"a": 8.363, "b": 4.878, "c": 5.328, "beta": 112.34}, "sites": [["Mo", "2a", 0, 0.23, 0], ["Mo", "2a", 0.4989, 0.2696, 0.2446], ["O", "2a", -0.024, 0.5398, 0.1695], ["O", "2a", 0.107, -0.0299, 0.8019], ["O", "2a", 0.2937, 0.39, 0.1203], ["O", "2a", 0.482, 0.0244, 0.9339], ["O", "2a", 0.6026, 0.5064, 1.0299], ["O", "2a", 0.8024, 0.0815, 0.8817]], "relaxed_in": "r²SCAN+rVV10", "starting_structure": "a calculated one from the Materials Project"}, "values": {"gap_slope_with_pressure_meV_per_GPa": 181, "gap_slope_with_log_volume_eV": -4.96, "least_direct_gap_slope_with_log_volume_eV": -4.93, "hydrostatic_bulk_modulus_GPa": 27.4}, "ground_state": {"method": "r²SCAN+rVV10", "program": "dft", "energy_above_hull_meV_per_atom": 79, "band_gap_eV": 1.56, "magnetic_order": "none"}, "notes_on_the_results": {"notes": ["With 2% less and more volume (steps of 0.02 in ln V), and the shape and atoms relaxed, the pressure changes by +0.63 and −0.47 GPa, which is a bulk modulus of 27.4 GPa. Each 1% of volume changes a by 0.53%, b by 0.39% and c by −0.08%, and the angles too.", "The r²SCAN+rVV10 gap changes by +101 meV when squeezed and by −98 meV when stretched, so dE/d ln V is −4.96 eV and dE/dP is 181.4 meV per GPa.", "The least direct gap changes by +100 meV when squeezed and by −97 meV when stretched, so its dE/d ln V is −4.93 eV and its dE/dP is 180.0 meV per GPa.", "In this method a strain lowers the structure's energy, so it is mechanically unstable, and these results are for it with its symmetry kept.", "The remaining notes are on the crystal's structure and ground state.", "The crystal's relaxation moved far from the starting structure.", "The crystal lies 79 meV per atom above another structure of this formula, in space group P2_1/c.", "Another structure of this formula, a measured one (COD 9014987) in space group Pnma, lies 55 meV per atom below the crystal."]}, "run_times": {"this_property": ["r²SCAN+rVV10 relaxation in a fixed cell, 9 runs (16 atoms, 192 k-points): from 9 s (1 step) to 38 s (6 steps) on 16 vCPUs (AMD EPYC), summing to 4.4 min.", "r²SCAN+rVV10 single point with band energies, 3 runs (16 atoms, 48 k-points): from 9 s to 11 s (both of those: bands at 69 k-points) on 16 vCPUs (AMD EPYC), summing to 30 s.", "Together these used 79 vCPU-minutes."]}}